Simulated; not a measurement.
{"fragment": "HCHO", "formula": "CH2O", "covered_by": "(MeCp)*, 3 in the cell, or 1.9 a nm²", "abbreviations": {"MeCp": "methylcyclopentadienyl, C6H7"}, "face": "Ir(111)", "about": "Part of a network of reactions for the thermal atomic layer deposition of Ir on itself. The slab was cut from the crystal at rev-vdW-DF2's lattice (a = 3.859 Å), and is 11.1 Å thick, with its lowest 67% of atoms held. In rev-vdW-DF2's tests of this slab with Cl, CO and an adatom, a finer k-mesh than the energies' moved an energy of adsorption by up to 0.02 eV (1.0%), a wider cell (where the site was the same) by 0.05 eV (2.3%), and more held layers by 0.06 eV (2.9%), where the percentages are of those energies' mean size.", "method": "Plane-wave PAW DFT in our DFT code. rev-vdW-DF2 made the structures and vibrations, from starts that learned potentials proposed, and r²SCAN+rVV10, optB88-vdW and RPBE are single points on those structures. optB88-vdW is close kin to rev-vdW-DF2, so their agreement shows little. RPBE has no dispersion, so it binds large fragments too weakly, to the slab and to each other. A star marks what is adsorbed. Energies are electronic, with no zero-point energy unless they say so. PET-MAD ran with D3 dispersion. The slab is Ir150, with its lowest 100 atoms held, in a cell of 1.61 nm² by 27.5 Å, with a dipole correction. Its k-mesh is 2×2 shifted for structures and 3×3 shifted for energies, which are extrapolated from a Gaussian smearing of 0.2 eV. Each energy had a search for lower electronic states. rev-vdW-DF2's also tested for a magnet, and the other methods have spin only where it found one. In a bond or a structure the slab's atoms are marked (s) and the layer's (l), and z is from the slab's highest atom under the layer alone. Atoms count as bonded within 1.22 times the sum of their covalent radii plus 0.1 Å, and hollows of different stacking aren't told apart. Wavenumbers are with the slab held still, so by the reduced mass the stretch of a bond to one of its atoms is too low, by up to about half where that atom is much the lighter. The layer is held still too, so the stretch of a heavy atom's bond to one of its light atoms can be several times too low. The layer's copies are spectators, and whatever the equation names is added to them. Every structure has that same count, which stay whole on the slab but are arranged anew, and its energy is taken against the layer alone, as its own search arranged it, which needn't be the lowest way. What is added can squeeze the spectators into the rest of a small cell, which can cost more than on a wide face at this coverage. Only a metal atom that is added, bare or in a complex, may bond to spectators, and not if one of its ligands is their like. Any other bond to one counts as another species, and so as another step. Whether such a layer would form, or last at a process's temperature, isn't tested here.", "the_layer_alone_in_rev-vdW-DF2": {"copies_by_their_bonds": {"C to 1 Ir (×5)": 3}}, "known_errors": ["Against 9 binding energies of H, O and small molecules on Ru, Rh and Ir, derived from measurements, the mean absolute error was 0.33 eV (29% of the mean size) in rev-vdW-DF2, 0.49 (43%) in r²SCAN+rVV10, 0.33 (29%) in optB88-vdW and 0.29 (25%) in RPBE. In rev-vdW-DF2, all of them were too strong. RPBE's error is mostly that of NH₃ and two alkanes, which it binds too weakly or not at all. In rev-vdW-DF2, 7 differences between them of over 0.2 eV (0.61 on average) were 25% off, and 100% had the right sign. So rev-vdW-DF2 missed our pass mark (0.2 eV and 25%, with differences under 50% off and 85% right in sign). Trends between faces are barely tested. No measured case had a halogen, a precursor or a large ligand, or was on Mo or a compound.", "That check is of clean faces. Among spectators only two values were checked, water's binding among O on Ru and CO's barrier to burning among O on Rh (with 0.44 of a layer, against the measured 0.5), and the mean absolute error was 0.18 eV (20% of the mean size) in rev-vdW-DF2, 0.33 (37%) in r²SCAN+rVV10, 0.18 (21%) in optB88-vdW and 0.27 (30%) in RPBE. These are too few for a pass.", "A lower arrangement may exist. A fragment that is no step's reactant has seldom had such a start.", "Of 161 random states and tops on covered faces, a search twice as long from another seed found one lower by over 0.1 eV for 29 (18%), by 1.12 eV at most, and only a higher one for 25. It found one for 1 of the 2 that had none.", "In 14 random cases with no spin in the narrower cells, VASP's r²SCAN+rVV10 gave the saddles' heights over their two ends within 0.008 eV of this program's on average (1.0% of their mean size), and 0.04 eV at worst."], "search": "The learned potential PET-MAD relaxed 56 starts, and then 32 changes to the lowest. Some were set aside, as it broke up (2 starts). Another learned potential relaxed the lowest again. DFT relaxed 4 of the proposed structures.", "reaction": "HCHO(g) → HCHO*", "its_energy_eV": {"covered": {"rev-vdW-DF2": -0.99, "r²SCAN+rVV10": -1.22, "optB88-vdW": -0.99, "RPBE": -0.12, "range": "1.10 eV, 133% of their mean size (0.23 eV without RPBE)", "signs": "agree"}, "clean": {"rev-vdW-DF2": -1.08, "r²SCAN+rVV10": -1.33, "optB88-vdW": -1.03, "RPBE": -0.27}}, "rise_from_the_clean_face_eV": {"rev-vdW-DF2": 0.08, "r²SCAN+rVV10": 0.11, "optB88-vdW": 0.04, "RPBE": 0.14, "range": "0.10 eV, of values near zero (0.07 eV without RPBE)", "signs": "agree"}, "in_rev-vdW-DF2": {"bonded": "C to 1 Ir; O to 1 Ir", "bonded_on_the_clean_face": "C to 1 Ir; O to 2 Ir", "bonds_to_the_slab_Å": {"C1–Ir(s)": [2.13], "O4–Ir(s)": [2.03]}, "own_bonds_Å": {"C1–H2": 1.11, "C1–H3": 1.11, "C1–O4": 1.39}, "bader_charge_e": -0.55, "bader_charges_e": {"C1": 0.4, "H2": -0.0, "H3": 0.0, "O4": -0.95}, "work_function_eV": {"the_layer_alone": 4.01, "with_it": 4.04}, "wavenumbers_cm-1": "155 173 235 420 550 646 925 1119 1139 1401 2830 2883", "to_the_nearest_spectators_Å": ["H2–H(l) 2.15", "O4–H(l) 2.33", "O4–H(l) 2.45"], "structure_Å": "C1 0.00 0.00 1.89; H2 0.33 0.95 2.35; H3 0.43 -0.87 2.43; O4 -1.39 -0.07 1.85; Ir(s) 0.76 -0.03 -0.10; Ir(s) -1.93 -0.01 -0.11; H(l) 2.46 0.65 2.49; H(l) -1.82 -2.31 2.33; H(l) -2.01 2.18 2.57"}, "notes": ["Some of the clean face's values are from a cell of another width."], "doubts": ["Some of these results are doubtful; see the notes after them."], "notes_on_the_results": {"doubts": ["In rev-vdW-DF2 1 of 3 starts of HCHO* on the clean face didn't stay as they were. The lowest of those became HCO* + H*, 0.55 eV below the given state, which may be short-lived."]}, "run_times": ["a search for a fragment's layers with the learned potential PET-MAD (241 atoms): 2,875 s on 16 vCPUs (AMD EPYC).", "anneals by molecular dynamics, and relaxations with a learned potential, and not DFT (189 atoms): 151 s on one shared H100.", "relaxations with a learned potential, and not DFT, 2 runs (189 to 193 atoms): 1 to 2 s each on one shared H100.", "rev-vdW-DF2 relaxation of a slab in our DFT code, 8 runs (189 to 193 atoms): 233 to 504 s each on 16 vCPUs (AMD EPYC).", "a run of our DFT code that needed more memory, 3 runs (189 to 193 atoms): 253 to 425 s each on 16 vCPUs (AMD EPYC).", "rev-vdW-DF2 single point on a slab in our DFT code, with a search for lower electronic states, 3 runs (189 to 193 atoms): 839 to 974 s each on 32 vCPUs (AMD EPYC).", "a search for a fragment's poses with the learned potential PET-MAD (154 atoms): 419 s on 16 vCPUs (AMD EPYC).", "a search for a fragment's poses among spectators with the learned potential PET-MAD (193 atoms): 660 s on 16 vCPUs (AMD EPYC).", "r²SCAN+rVV10 single point on a slab in our DFT code, with a search for lower electronic states, 2 runs (189 to 193 atoms): 792 to 846 s each on 16 vCPUs (AMD EPYC).", "optB88-vdW single point on a slab in our DFT code, with a search for lower electronic states, 2 runs (189 to 193 atoms): 238 to 341 s each on 16 vCPUs (AMD EPYC).", "RPBE single point on a slab in our DFT code, with a search for lower electronic states, 2 runs (189 to 193 atoms): 256 to 265 s each on 16 vCPUs (AMD EPYC).", "rev-vdW-DF2 single point on a slab in our DFT code, with a search for lower electronic states (189 atoms): 169 s on 16 vCPUs (AMD EPYC).", "rev-vdW-DF2 force constants of an adsorbate by finite differences in our DFT code (193 atoms): 1,192 s on 16 vCPUs (AMD EPYC)."]}